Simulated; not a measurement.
{"formula": "TbCdCr2O8", "space_group": "I-4m2", "property": "relaxed structure and formation energy", "method": {"name": "r²SCAN+U (U = 1 eV on Cr)", "program": "our DFT code", "known_error": "On oxides and halides with a U in our tests, it missed measured formation enthalpies by 0.03 eV per atom and volumes by 1% on average. Its competing phases and elements may have used any of our builds. Put on one zero, their energies agreed within 0.13 meV per atom in nine of ten, but about one magnetic run in fifty ended in another state."}, "notes": ["A learned potential took the relaxation's first steps, and DFT finished it. No distortion of lower symmetry was looked for, except any that an order of spins or orbitals brings, so the crystal may be unstable against one.", "The hull is built from a list of measured and predicted phases of these elements, in the same method. Most of those were relaxed by a learned potential and then loosely by DFT, which in a few left the potential's cell as it was.", "The energies of the metals with a U, and of O₂, F₂ and Cl₂, each have a shift that is fitted to measured formation enthalpies.", "A label such as Cr1 counts that element's sites, in the structure's order.", "Our list of phases has no other structure of this formula, so none was compared.", "Tb is calculated as trivalent, with its 4f electrons held in the core, so their moment and levels are left out. Its PAW file is pslibrary's, regenerated with an added f projector that was set by agreement with VASP.", "Holding 4f in the core leaves false steps in formation energy from one lanthanide to the next. In our tests against measurement, and relative to La₂O₃, the sesquioxides in plain r²SCAN are bound too weakly by 0.4 eV for each Pr, 0.25 for Nd and 0.1 for Sm, and too strongly by up to 0.1 for Tb to Er and 0.2 for Tm. Gd's and Lu's, with 4f in the valence, are 0.15 and 0.2 too weak on that scale. The steps are smaller in alloys. The energy above the hull mostly cancels these steps. A frozen 4f shell overstates the lanthanides' contraction.", "r²SCAN+U can choose the wrong magnetic order, or give one to a crystal that really has none."], "caution": "Some of these results are doubtful; see the notes after them.", "values": {"formation_energy_eV_per_atom": -2.197, "energy_above_hull_meV_per_atom": 27, "band_gap_eV": 0.0, "states_at_fermi_level_per_eV_per_atom": 0.08, "unenhanced_sommerfeld_coefficient_mJ_per_K2_per_mol_of_atoms": 0.18, "density_g_per_cm3": 5.27, "volume_Å3_per_atom": 13.21, "magnetic_order_without_4f_moments": "ferromagnetic", "kind_of_order_is_decided_in_this_method": false, "net_moment_without_4f_moments_μB_per_formula_unit": 1.0, "dimensions_of_bonding": 3, "is_polar": false, "nearest_neighbours_Å": {"Cr–O": 1.65, "Tb–O": 2.29, "Cd–O": 2.34}, "neighbours": {"Tb": "8 O (4 at 2.29 and 4 at 2.45 Å) [distorted TbO₈ triangular dodecahedron]", "Cd": "8 O (4 at 2.34 and 4 at 2.48 Å) [distorted CdO₈ triangular dodecahedron]", "Cr1": "4 O at 1.65 Å [CrO₄ tetrahedron, angles 102 to 113°]", "Cr2": "4 O at 1.69 Å [CrO₄ tetrahedron, angles 105 to 112°]", "O1": "1 Cr at 1.65 Å, 1 Cd at 2.34 Å and 1 Tb at 2.45 Å", "O2": "1 Cr at 1.69 Å, 1 Tb at 2.29 Å and 1 Cd at 2.48 Å"}, "shortest_distances_of_other_pairs_Å": {"Tb–Cr": 3.12, "Cd–Cr": 3.12, "Tb–Cd": 3.89, "Cr–Cr": 3.89}, "lowest_mixture_of_other_formulas": [{"formula": "CdCrO4", "space_group": "Cmcm", "share_of_atoms": 0.5, "formation_energy_eV_per_atom": -1.638, "structure_is_from": "the Materials Project"}, {"formula": "TbCrO4", "space_group": "I4_1/amd", "share_of_atoms": 0.5, "formation_energy_eV_per_atom": -2.808, "structure_is_from": "the Materials Project"}], "energy_above_that_mixture_meV_per_atom": 27}, "structure": {"cell": {"a": 7.131, "c": 6.237}, "sites": [["Tb", "2a", 0, 0, 0], ["Cd", "2c", 0, 0.5, 0.25], ["Cr", "2b", 0, 0, 0.5], ["Cr", "2d", 0, 0.5, 0.75], ["O", "8i", 0.1799, 0, 0.6653], ["O", "8i", 0.3121, 0, 0.0853]], "relaxed_in": "r²SCAN+U (U = 1 eV on Cr)", "before_relaxation": {"source": "a calculated one from the Alexandria database", "space_group": "I-4m2", "cell": {"a": 7.256, "c": 6.293}, "sites": [["Tb", "2a", 0, 0, 0], ["Cd", "2c", 0, 0.5, 0.25], ["Cr", "2b", 0, 0, 0.5], ["Cr", "2d", 0, 0.5, 0.75], ["O", "8i", 0.1786, 0, 0.6664], ["O", "8i", 0.311, 0, 0.0836]]}}, "notes_on_the_results": {"notes": ["The states at the Fermi level are averaged over about 0.1 eV. Its bands overlap so little that this average may be what gives it most of them, so they and the Sommerfeld coefficient are only rough.", "Through its 8 O, Tb shares edges with 4 Cd and 2 Cr, and corners with 4 Cr. Through its 8 O, Cd shares edges with 4 Tb and 2 Cr, and corners with 4 Cr. Through its 4 O, Cr1 shares edges with 2 Tb, and corners with 4 Cd. Through its 4 O, Cr2 shares edges with 2 Cd, and corners with 4 Tb.", "The formation energy is relative to hcp Tb (taken without spin, though weak 5d moments would lower that metal by about 20 meV per atom in r²SCAN with 4f frozen), hcp Cd, Cr's fitted energy and O₂'s fitted energy.", "The magnetic order is undecided, since the lowest states are too close to rank with confidence.", "The gap depends on the order: in r²SCAN+U and on the same k-points, another state, with opposed spins and no net moment, has a gap of 0.24 eV.", "The Cr ions lie on a symmetry axis and, by a rough count from the net moment, may have their d level partly filled, and no run started from a Jahn–Teller distortion that alternates from ion to ion. So r²SCAN+U could have missed a gap that needs such a distortion, or an order of the orbitals or charges.", "Occupations of the d shells' natural orbitals, out of 1 for each spin, with U = 1 eV on Cr: Cr1, majority 0.48, 0.45 × 2, 0.44, 0.43 and minority 0.43 × 2, 0.42 × 2, 0.39; Cr2, majority 0.91, 0.45, 0.43, 0.40 × 2 and minority 0.37 × 3, 0.34, 0.26.", "The electrons with a U may settle in several states, and this is the lowest that a search found in this cell.", "It has no gap, as the valence and conduction bands overlap, by at least 0.10 eV.", "The crystal comes out as a metal with its U, which suits insulators: a U favours moments, and an order of charges or orbitals that would open a gap can be missed."]}, "run_times": {"relaxation_and_ground_state": ["The learned potential PET-OMat, first guess at the structure, which DFT may not use (12 atoms): 9 s on 4 vCPUs (AMD EPYC).", "Our DFT code, r²SCAN+U single point, 12 runs (12 atoms): from 5 s (192 k-points, light settings) to 13 s (256 k-points, spin-polarised, light settings) on 4 vCPUs (AMD EPYC), summing to 1.8 min.", "Our DFT code, r²SCAN+U single point, 11 runs (spin-polarised): from 20 s (12 atoms, 576 k-points) to 1.9 min (48 atoms, 144 k-points) on 16 vCPUs (Intel Xeon), summing to 9.2 min.", "Our DFT code, r²SCAN+U search for the lowest filling of the orbitals, 2 runs (12 atoms, 3×3×3 k-mesh, spin-polarised, light settings): 6 to 48 s each on 4 vCPUs (AMD EPYC).", "Our DFT code, r²SCAN+U relaxation, 4 runs: from 11 s (12 atoms, 256 k-points, 6 steps) to 52 s (48 atoms, 3×3×3 k-mesh, spin-polarised, 5 steps) on 16 vCPUs (Intel Xeon), summing to 1.8 min.", "Our DFT code, r²SCAN+U single point with band energies, 3 runs (12 atoms, 576 k-points, spin-polarised): from 22 s (bands at 16 k-points) to 66 s (bands at 425 k-points) on 16 vCPUs (Intel Xeon), summing to 1.9 min.", "Together these used 3.6 vCPU-hours."]}}